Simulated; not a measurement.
{"formula": "C11H12N6O3", "space_group": "Cc", "property": "orbital make-up of the electronic states", "method": {"name": "r²SCAN+rVV10, with Löwdin's projections of the states", "program": "our DFT code", "known_error": "In our tests on 61 crystals, our DFT code and VASP agreed within 0.05 eV on a centre and 1 point on a share nine times in ten, but another choice of orbitals often changes a share by 10 to 60% of itself, and typically moves a centre by 0.1 eV, or by 0.3 for an early metal's d and 0.7 for a metal's p."}, "notes": ["Our DFT code projects the states on free atoms' orbitals, made orthogonal by Löwdin's method, and our own script averages over energy, so counts and shares are approximate.", "A shell's centre is the mean energy of the middle 80% of its filled states, over all its element's atoms, and its marks are the means around their 10% and 90% points. Its count includes its share of the bonds, so a formally empty shell has one too.", "Energies are from the valence-band top, and states are counted down to −12 eV. A shell may have gaps between its marks, so its centre is a mean and needn't be a level. Weight in a distant band can pull a mark far out, and the centre too.", "The shares of the highest filled and the lowest empty state are means over any states that are degenerate with them. Those within 0.3 eV can differ, since a flatter band nearby can outweigh that state.", "The rest of the states lies in shells that aren't named, such as most elements' outer s, or in no orbital, as between the atoms.", "The remaining notes are on the crystal's structure and ground state.", "In a crystal of molecules, the gap in r²SCAN+rVV10 was typically 35 to 45% narrower than by G₀W₀ in our tests."], "caution": "Some of these results are doubtful; see the notes after them.", "structure": {"cell": {"a": 11.201, "b": 12.982, "c": 8.484, "beta": 109.35}, "sites": [["C", "4a", 0, 0.0004, 0], ["C", "4a", 0.0121, 0.3589, 0.7974], ["C", "4a", 0.0188, 0.4655, 0.7843], ["C", "4a", 0.1763, 0.0381, 0.7569], ["C", "4a", 0.3009, 0.4479, 0.7256], ["C", "4a", 0.3177, 0.4491, 0.2746], ["C", "4a", 0.3482, 0.0438, 0.0272], ["C", "4a", 0.3881, 0.3768, 0.8179], ["C", "4a", 0.4186, 0.4213, 0.4135], ["C", "4a", 0.4228, 0.1931, 0.1697], ["C", "4a", 0.4366, 0.016, 0.6477], ["H", "4a", 0.0738, 0.3174, 0.9043], ["H", "4a", 0.0867, 0.4897, 0.3802], ["H", "4a", 0.1087, 0.1664, 0.6281], ["H", "4a", 0.1106, 0.1051, 0.1692], ["H", "4a", 0.2291, 0.18, 0.8349], ["H", "4a", 0.2228, 0.422, 0.6191], ["H", "4a", 0.2611, 0.0859, 0.3984], ["H", "4a", 0.2514, 0.3908, 0.2055], ["H", "4a", 0.3818, 0.296, 0.7828], ["H", "4a", 0.4145, 0.2762, 0.1716], ["H", "4a", 0.4397, 0.0991, 0.6358], ["H", "4a", 0.4325, 0.3425, 0.4581], ["O", "4a", 0.0925, 0.316, 0.4258], ["O", "4a", 0.1008, 0.2374, 0.2039], ["O", "4a", 0.2518, 0.2166, 0.442], ["N", "4a", 0.1001, 0.0271, 0.1432], ["N", "4a", 0.1479, 0.2573, 0.3583], ["N", "4a", 0.1691, 0.1386, 0.7382], ["N", "4a", 0.2607, 0.0064, 0.3923], ["N", "4a", 0.3419, 0.1461, 0.0371], ["N", "4a", 0.4864, 0.4021, 0.9527]], "relaxed_in": "r²SCAN+rVV10", "starting_structure": "a measured one from the Crystallography Open Database"}, "values": {"filled_shells": {"C 2p": {"electrons_per_atom": 2.7, "centre_eV": -5.09, "lower_mark_eV": -9.7, "upper_mark_eV": -1.2}, "H 1s": {"electrons_per_atom": 0.6, "centre_eV": -6.52, "lower_mark_eV": -10.4, "upper_mark_eV": -3.5}, "O 2p": {"electrons_per_atom": 4.5, "centre_eV": -3.18, "lower_mark_eV": -8.4, "upper_mark_eV": -0.5}, "N 2p": {"electrons_per_atom": 3.4, "centre_eV": -5.35, "lower_mark_eV": -10.1, "upper_mark_eV": -1.0}}, "shares_within_0.3_eV_of_the_valence_band_top_percent": {"O 2p": 45, "C 2p": 34, "N 2p": 21, "the rest": 1}, "shares_within_0.3_eV_of_the_conduction_band_bottom_percent": {"C 2p": 63, "N 2p": 27, "O 2p": 4, "the rest": 5}, "shares_of_the_highest_filled_state_percent": {"C 2p": 57, "N 2p": 36, "O 2p": 6, "the rest": 1}, "shares_of_the_lowest_empty_state_percent": {"C 2p": 68, "N 2p": 27, "the rest": 4}}, "ground_state": {"method": "r²SCAN+rVV10", "program": "our DFT code", "energy_above_hull_meV_per_atom": 293, "magnetic_order": "none"}, "notes_on_the_results": {"notes": ["What a shell has below the lowest energy that is counted, as in the 2s bands of N, O and F, is left out, so its count can be short. That limit may run through a band here, so the marks and centres of H 1s and N 2p may depend on it.", "The remaining notes are on the crystal's structure and ground state.", "Its volume ends 6% smaller than in the measured structure from which it began. The calculation leaves out thermal and zero-point expansion."]}, "run_times": {"this_property": ["Our DFT code, r²SCAN+rVV10 single point with density of states (64 atoms, 3×3×3 k-mesh, 7×7×7 k-mesh for the density of states): 2.6 min on 16 vCPUs (AMD EPYC)."]}}